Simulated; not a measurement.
{"material": "amorphous Ni₃₆Ir₂₈Al₂₀P₁₆", "nominal_atomic_percent": {"Al": 20.0, "Ir": 28.0, "Ni": 36.0, "P": 16.0}, "how_its_cells_were_made": "The learned potential PET-MAD-S 1.6 cooled 6 melts of about 100 atoms (starting temperature 2000 to 2200 K) at 22 to 24 K/ps, with its pressure corrected to DFT's, to 45% of their starting temperature, and then to 300 K in a few ps. VASP, in r²SCAN at one k-point, without spin, then relaxed each glass's atoms and volume at 0 K. So fast a quench leaves more disorder than a real glass has, and the composition may really crystallise or unmix.", "cells": 6, "density": {"method": "The volume that VASP's r²SCAN gave after the learned potential's quench.", "known_error": "Against 31 measured amorphous metals it was 3% high on average, and its root-mean-square error in a change was 9%.", "g_per_cm3": 10.9}, "resistivity": {"method": "Calculated by the Kubo–Greenwood formula, in r²SCAN without spin, by our plane-wave PAW DFT code, at 500 eV on a shifted 3×3×3 mesh. The formula's delta function is broadened to a half-width of 0.1 eV at 1/e of its height. The cells' conductivities are averaged over the axes and then over the cells. The structure is VASP's relaxed one, with no thermal motion, so the temperature enters only by the Fermi function. Spin–orbit coupling, localisation beyond the cell, and a real sample's impurities, voids and surfaces are left out.", "known_error": "It narrowly missed our bar on 93 measured amorphous metals with under 40% of Mn, Fe and Co. It was about 10% low on average, and the root-mean-square error of the logarithm was 26% (32% among films), against 53% for one constant. By a split made afterwards, the 71 that are based on transition metals give 21% against 28%, with 83% of clearly different pairs in the right order, where our bar is 85%. All ten that measure over 300 µΩ cm came out at 0.4 to 0.7 of that. Only one of the 93 held nitrogen, and none was a boride or phosphide of an early transition metal.", "numerical_tests": "In tests on other cells, a 4×4×4 mesh moved seven resistivities by −2 to +7%. In PBEsol, 200 atoms moved three glasses' by about 1%, and raised a better conductor's by 19%. Our own sum on VASP's matrix elements agreed within 3% in three cells, in r²SCAN and PBEsol.", "cautions": ["Some of these results are doubtful; see the notes after them."], "at_300_k_microohm_cm": 183.0, "its_standard_error_over_the_cells": 4.0, "by_cell_microohm_cm": {"1": 198.0, "2": 180.0, "3": 195.0, "4": 179.0, "5": 173.0, "6": 176.0}, "at_other_broadenings_microohm_cm": {"0.05 eV": 195.0, "0.2 eV": 179.0, "0.4 eV": 175.0}, "notes_on_the_results": {"cautions": ["In cell 3, the program found no broadening at which the conductivity is level at 300 K.", "Among the checked alloys that were calculated at 100 to 200 µΩ cm, one constant did as well as this method (22%), so a small difference from another such alloy may not be real."]}}, "thermal_conductivity": {"method": "The electrons' part is from the same Kubo–Greenwood sums, in r²SCAN without spin, by our plane-wave PAW DFT code. The vibrations' part is by the harmonic theory of Allen and Feldman, in r²SCAN without spin, by our plane-wave PAW DFT code. That relaxed the atoms of cells 1 and 2 again, and found the force constants by perturbation theory, at 500 eV and Γ with the levels smeared by 0.2 eV. They were interpolated to 4×4×4 wavevectors, and the theory's delta function was given a standard deviation of 0.61 to 0.63 meV. The structure is frozen at every temperature. Anharmonicity and the long free paths of sound waves are left out.", "known_error": "It failed our check on 17 totals from laboratories, with a root-mean-square error of the logarithm of 44%, against 42% for a guess from one resistivity for all. Without one paper's three Fe–Sn films, whose values are indirect, those are 27 and 39%. By a split made afterwards, the seven non-magnetic ones, all bulk glasses of Zr or Pd, give 9 and 15%, but are too few to judge by. The electrons' part has the resistivity's error. In five non-magnetic glasses the vibrations' part was 0.4 to 0.8 of what the measured total leaves after the Wiedemann–Franz law. Only room temperature was compared.", "total_at_300_k_w_per_m_k": 4.43, "electrons_part_at_300_k_w_per_m_k": 3.97, "their_lorenz_number_v2_per_k2": 2.43e-08, "vibrations_part_at_300_k_w_per_m_k": 0.45, "total_by_temperature_w_per_m_k": {"100 K": 1.69, "150 K": 2.4, "200 K": 3.08, "250 K": 3.76, "300 K": 4.43, "400 K": 5.77, "500 K": 7.12, "600 K": 8.48}}, "thermopower": {"method": "The same Kubo–Greenwood sums, in r²SCAN without spin, by our plane-wave PAW DFT code.", "known_error": "It isn't converged in the mesh or the broadening, and halving or doubling that flipped its sign in about a third of 270 alloys. In three papers' nine glasses, eight of them based on Ca or Ga, its sign was right, and its root-mean-square error was 4 µV/K, against 6 for guessing zero. It didn't follow their changes with composition.", "at_300_k_microvolt_per_k": 3.3, "its_standard_error_over_the_cells": 1.0, "at_other_broadenings_microvolt_per_k": {"0.05 eV": 4.1, "0.2 eV": 2.4}}, "density_of_states": {"method": "Our sums over the same levels, in r²SCAN without spin, by our plane-wave PAW DFT code, each broadened by exp(−x²/s²) with s = 0.15 eV, and counting both spins.", "known_error": "It wasn't checked against measurements. A measured Sommerfeld coefficient is larger than the bare one, by the electrons' coupling to vibrations and spins.", "at_the_fermi_level_per_ev_and_atom": 0.52, "bare_sommerfeld_coefficient_mj_per_k2_and_mole_of_atoms": 1.2, "by_depth_below_the_fermi_level_per_ev_and_atom": {"0.5 eV": 0.89, "1 eV": 1.39, "1.5 eV": 1.62, "2 eV": 1.41, "2.5 eV": 1.3, "3 eV": 1.22, "3.5 eV": 1.06, "4 eV": 0.96, "4.5 eV": 0.82, "5 eV": 0.6, "5.5 eV": 0.48, "6 eV": 0.45, "6.5 eV": 0.46, "7 eV": 0.4, "7.5 eV": 0.34, "8 eV": 0.28}}, "thermodynamics": {"method": "Our harmonic sums over the modes of cells 1 and 2, in r²SCAN without spin, by our plane-wave PAW DFT code, at constant volume and with no part for electrons or spins.", "known_error": "They weren't checked against measurements. They leave out anharmonicity, expansion, the glass transition and the configurational entropy.", "heat_capacity_j_per_g_k": {"100 K": 0.156, "150 K": 0.207, "200 K": 0.236, "250 K": 0.253, "300 K": 0.264, "400 K": 0.275, "500 K": 0.281, "600 K": 0.285}, "vibrational_entropy_at_300_k_j_per_k_and_mole_of_atoms": 30.3, "zero_point_energy_mev_per_atom": 39.2}, "run_times": ["r²SCAN ground state and Kubo–Greenwood sums in our DFT code, 6 runs (100 atoms): 194 to 201 s each on 16 vCPUs (AMD EPYC).", "r²SCAN relaxation, perturbation theory and Allen–Feldman sums in our DFT code, 2 runs (100 atoms): 619 to 628 s each on 16 vCPUs (AMD EPYC)."]}